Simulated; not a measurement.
{"formula": "AgBiSF2", "space_group": "Cmcm", "property": "electronic permittivity and Born charges", "method": {"name": "HSE06 perturbation theory, with the ions held, on the structure from r²SCAN", "program": "dft", "known_error": "In our tests of HSE06 on 19 crystals without moments, the electronic permittivity was typically 2% from the measured one, and at worst 35% too low."}, "notes": ["The indices and the reflectance, at normal incidence, hold well below the gap and above the vibrations, and the polarisability is by Clausius and Mossotti's relation. A single permittivity is a mean over directions, and the single index and the reflectance follow from the mean electronic permittivity. The principal indices are listed lowest first, and the birefringence is their spread.", "Tensors have x along a and y in the plane of a and b, and a Born tensor is that of the atom at its site's listed position, with a row for each direction of the field.", "The structure's stability wasn't tested in HSE06.", "The values leave out spin–orbit coupling.", "The remaining notes are on the crystal's structure and ground state.", "r²SCAN puts Cu's and Ag's filled d levels too high, so such a compound's gap is typically 1 to 2 eV too narrow, and can close.", "With spin–orbit coupling a gap in r²SCAN is usually too narrow, so it needn't be nearer the real one than the gap without."], "structure": {"cell": {"a": 3.839, "b": 14.141, "c": 7.263}, "sites": [["Ag", "4a", 0, 0, 0], ["Bi", "4c", 0, 0.2613, 0.25], ["S", "4c", 0, 0.896, 0.25], ["F", "8f", 0, 0.3076, 0.5613]], "relaxed_in": "r²SCAN", "starting_structure": "a calculated one from the Open Quantum Materials Database"}, "values": {"electronic_permittivity": 4.6, "refractive_index": 2.15, "principal_refractive_indices": [2.049, 2.148, 2.236], "birefringence": 0.187, "reflectance_below_the_gap": 0.133, "electronic_polarisability_Å3_per_formula_unit": 12.8, "electronic_permittivity_tensor": [[5.0, 0, 0], [0, 4.61, 0], [0, 0, 4.2]], "born_charges_e": [{"site": "Ag", "mean": 0.49, "tensor": [[0.33, 0, 0], [0, 0.59, -0.29], [0, -0.28, 0.55]]}, {"site": "Bi", "mean": 4.56, "tensor": [[5.85, 0, 0], [0, 3.14, 0], [0, 0, 4.69]]}, {"site": "S", "mean": -1.45, "tensor": [[-2.19, 0, 0], [0, -1.65, 0], [0, 0, -0.5]]}, {"site": "F", "mean": -1.8, "tensor": [[-2.0, 0, 0], [0, -1.04, 0.89], [0, 0.27, -2.37]]}]}, "ground_state": {"method": "r²SCAN", "program": "dft", "energy_above_hull_meV_per_atom": 52, "magnetic_order": "none"}, "run_times": {"this_property": ["HSE06 single point (10 atoms, 24 k-points): 12 s on 16 vCPUs (Intel Xeon).", "HSE06 DFPT permittivity and Born charges with their ground state (10 atoms, 24 k-points, further k-points of its own for the field's response): 1.7 min on 16 vCPUs (Intel Xeon).", "Together these used 30 vCPU-minutes."]}}